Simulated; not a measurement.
{"material": "Al(111) on Ca-ended CaZrO₃(010) (orthorhombic perovskite structure)", "family": "metal films on ceramics with which they would react", "design": {"metal": "Al(111)", "substrate": "CaZrO3(010):Ca"}, "interface": "Al(111) on Ca-ended CaZrO₃(010) (orthorhombic perovskite structure)", "metal_structure": "fcc", "model": "A clean film on a clean face, at 0 K. It is strained to a common cell with at least six of its atoms to a layer, and never to a smaller one or a multiple of that, even where the two lattices match, so it usually meets the face at many different sites. The work of adhesion is the work to part them, or twice the metal's surface energy if that is less. The contact angle follows from it by the Young–Dupré equation.", "method": "r²SCAN+rVV10 with PAW at 450 eV, in the DFT code. The learned potential PET-MAD searched for the face's reconstruction and the film's placing, and DFT relaxed the lowest that it found, with the ceramic's lower half held and the film's outer layers rigid. There is no dipole correction. Each material's crystal and surface energy, and an insulator's band edges, were calculated once beforehand, and aren't among this design's timed runs.", "check_against_measurements": {"summary": "This method failed its check. On 45 pairs that would react, changes in the work of adhesion were 1.3 J/m² from those of liquid drops, mostly read at second hand, where 0.45 was allowed and predicting none gives 0.94. Under half of the large changes had the right sign. The drops' works were divided by 0.78, for temperature. A real drop lies on the products of its reaction, while this film lies on the unreacted crystal. The angle was not scored, and the height and any barrier are unchecked.", "properties": {}}, "warnings": ["This face's ending names its highest atoms, or an ionic crystal's highest cation, which needn't make up its whole outer plane.", "A barrier below about 1 eV may be no barrier at all, since r²SCAN's Fermi level stops near its own conduction edge, which lies up to 0.8 eV below HSE06's."], "work_of_adhesion_J_per_m2": 1.13, "work_to_part_J_per_m2": 1.13, "work_to_part_before_sides_relax_J_per_m2": 1.91, "work_to_part_by_PET_MAD_J_per_m2": 1.04, "given_back_as_sides_relax_J_per_m2": {"film": 0.48, "ceramic": 0.3}, "contact_angle_degrees": 84, "metal_surface_energy_J_per_m2": 1.03, "ceramic_surface_energy_mean_of_both_faces_J_per_m2": 1.48, "first_layer_above_highest_ceramic_atom_angstrom": 2.43, "first_layer_to_nearest_ceramic_atom": {"Al–Ca": {"least_angstrom": 3.03, "mean_angstrom": 3.16, "film_atoms": 14, "film_atoms_near_the_least": 14, "near_means_within_angstrom": 0.35}, "Al–O": {"least_angstrom": 1.86, "mean_angstrom": 3.03, "film_atoms": 14, "film_atoms_near_the_least": 5, "near_means_within_angstrom": 0.35}, "Al–Zr": {"least_angstrom": 3.84, "mean_angstrom": 4.74, "film_atoms": 14, "film_atoms_near_the_least": 5, "near_means_within_angstrom": 0.35}}, "in_the_top_angstrom_of_a_cell_of_the_bare_face": "2 O and 2 Ca", "area_angstrom2": 96.1, "film_principal_strains": [0.0411, -0.0435], "angle_as_laid_between_film_shortest_in_plane_bond_and_face_shortest_repeat_degrees": 0.0, "k_mesh": [5, 2, 1], "electron_barrier_with_HSE06_edges_eV": 0.87, "ceramic_HSE06_gap_on_its_mesh_eV": 5.66, "barrier_range_over_the_middle_atoms_eV": 0.31, "barrier_definition": "The bulk's HSE06 conduction edge, lined up on the electrostatic potential at the slab's middle atoms, less the slab's r²SCAN+rVV10 Fermi level. The range is the span of those atoms' line-ups. That span is between single sites of a thin, relaxed slab, and isn't the mean's error. In 173 test designs the innermost atoms alone moved the mean by at most about 0.25 eV.", "bulk_HSE06_and_r2SCAN_edges_seconds_on_16_CPUs": 69, "crystals": ["CaZrO₃ is indexed in Pnma, with a = 5.755 Å, b = 7.991 Å, c = 5.565 Å, as DFT relaxed it. It started from the Crystallography Open Database's entry 1532747, which PET-MAD relaxed first."], "structure_relaxed_by_PET_MAD": {"cell_angstrom": [[5.565, 0.0, 0.0], [0.0, 17.266, 0.0], [0.0, 0.0, 35.119]], "elements": ["Ca", "Ca", "Ca", "Ca", "Ca", "Ca", "O", "O", "O", "O", "O", "O", "O", "O", "O", "O", "O", "O", "Zr", "Zr", "Zr", "Zr", "Zr", "Zr", "O", "O", "O", "O", "O", "O", "Ca", "Ca", "Ca", "Ca", "Ca", "Ca", "O", "O", "O", "O", "O", "O", "O", "O", "O", "O", "O", "O", "Zr", "Zr", "Zr", "Zr", "Zr", "Zr", "O", "O", "O", "O", "O", "O", "Ca", "Ca", "Ca", "Ca", "Ca", "Ca", "O", "O", "O", "O", "O", "O", "O", "O", "O", "O", "O", "O", "Zr", "Zr", "Zr", "Zr", "Zr", "Zr", "O", "O", "O", "O", "O", "O", "Ca", "Ca", "Ca", "Ca", "Ca", "Ca", "O", "O", "O", "O", "O", "O", "O", "O", "O", "O", "O", "O", "Zr", "Zr", "Zr", "Zr", "Zr", "Zr", "O", "O", "O", "O", "O", "O", "Al", "Al", "Al", "Al", "Al", "Al", "Al", "Al", "Al", "Al", "Al", "Al", "Al", "Al", "Al", "Al", "Al", "Al", "Al", "Al", "Al", "Al", "Al", "Al", "Al", "Al", "Al", "Al", "Al", "Al", "Al", "Al", "Al", "Al", "Al", "Al", "Al", "Al", "Al", "Al", "Al", "Al", "Al", "Al", "Al", "Al", "Al", "Al", "Al", "Al", "Al", "Al", "Al", "Al", "Al", "Al"], "positions_angstrom": [[2.803, 16.955, 19.766], [2.642, 5.372, 19.86], [2.767, 11.268, 19.668], [5.63, 14.101, 19.654], [5.531, 2.554, 19.94], [5.605, 8.422, 19.719], [3.356, 14.503, 19.906], [3.434, 3.207, 19.764], [3.345, 9.002, 19.945], [5.038, 11.764, 19.916], [5.088, 0.057, 19.941], [4.85, 6.177, 19.961], [1.657, 12.724, 18.312], [1.671, 1.19, 18.407], [1.639, 6.977, 18.448], [1.182, 15.597, 18.34], [1.046, 4.086, 18.464], [1.141, 9.863, 18.345], [2.806, 14.4, 17.839], [2.776, 2.911, 17.941], [2.785, 8.616, 17.901], [0.04, 17.297, 17.861], [-0.064, 5.765, 17.936], [-0.001, 11.514, 17.844], [3.883, 16.154, 17.493], [3.816, 4.705, 17.413], [3.834, 10.438, 17.486], [4.531, 13.301, 17.453], [4.471, 1.732, 17.46], [4.528, 7.598, 17.498], [2.828, 11.791, 15.816], [2.873, 0.326, 15.864], [2.803, 6.033, 15.806], [5.529, 14.69, 15.806], [5.488, 3.183, 15.865], [5.522, 8.908, 15.82], [2.21, 14.137, 15.877], [2.169, 2.646, 15.874], [2.212, 8.393, 15.913], [0.614, 17.022, 15.889], [0.551, 5.545, 15.934], [0.581, 11.258, 15.878], [4.472, 13.218, 14.339], [4.464, 1.704, 14.36], [4.463, 7.468, 14.344], [3.892, 16.094, 14.362], [3.88, 4.588, 14.335], [3.882, 10.34, 14.344], [-0.004, 0.003, 13.855], [-0.017, 5.742, 13.865], [-0.01, 11.501, 13.846], [2.799, 14.386, 13.849], [2.778, 2.867, 13.872], [2.795, 8.62, 13.856], [1.079, 15.502, 13.468], [1.079, 4.011, 13.467], [1.08, 9.747, 13.468], [1.709, 12.623, 13.469], [1.699, 1.12, 13.444], [1.705, 6.873, 13.486], [2.706, 16.966, 11.866], [2.706, 5.455, 11.866], [2.706, 11.21, 11.866], [0.076, 14.088, 11.866], [0.076, 2.578, 11.866], [0.076, 8.333, 11.866], [3.387, 14.631, 11.866], [3.387, 3.12, 11.866], [3.387, 8.875, 11.866], [4.96, 11.753, 11.866], [4.96, 0.242, 11.866], [4.96, 5.998, 11.866], [1.654, 12.692, 10.366], [1.654, 1.182, 10.366], [1.654, 6.937, 10.366], [1.128, 15.57, 10.365], [1.128, 4.059, 10.365], [1.128, 9.814, 10.365], [2.785, 14.374, 9.888], [2.785, 2.863, 9.888], [2.785, 8.618, 9.888], [5.562, 17.251, 9.888], [5.562, 5.741, 9.888], [5.562, 11.496, 9.888], [3.899, 16.094, 9.385], [3.899, 4.584, 9.385], [3.899, 10.339, 9.385], [4.448, 13.217, 9.384], [4.448, 1.706, 9.384], [4.448, 7.461, 9.384], [2.939, 11.764, 7.749], [2.939, 0.254, 7.749], [2.939, 6.009, 7.749], [5.408, 14.642, 7.749], [5.408, 3.131, 7.749], [5.408, 8.887, 7.749], [2.148, 14.167, 7.872], [2.148, 2.656, 7.872], [2.148, 8.412, 7.872], [0.634, 17.045, 7.872], [0.634, 5.534, 7.872], [0.634, 11.289, 7.872], [4.364, 13.085, 6.319], [4.364, 1.574, 6.319], [4.364, 7.33, 6.319], [3.983, 15.962, 6.319], [3.983, 4.452, 6.319], [3.983, 10.207, 6.319], [0.129, 0.012, 5.963], [0.129, 5.768, 5.963], [0.129, 11.523, 5.963], [2.654, 14.4, 5.963], [2.654, 2.89, 5.963], [2.654, 8.645, 5.963], [1.073, 15.51, 5.5], [1.073, 3.999, 5.5], [1.073, 9.754, 5.5], [1.71, 12.632, 5.5], [1.71, 1.121, 5.5], [1.71, 6.876, 5.5], [3.282, 14.164, 21.71], [6.174, 14.222, 22.675], [5.455, 16.886, 21.694], [4.218, 18.926, 22.907], [8.199, 16.514, 22.821], [7.03, 18.971, 22.74], [6.061, 21.473, 22.799], [4.84, 23.62, 21.812], [8.83, 21.459, 22.812], [7.509, 23.995, 22.695], [6.068, 26.469, 22.699], [5.116, 11.709, 21.759], [8.848, 26.228, 21.79], [7.841, 11.614, 22.69], [3.631, 12.45, 24.952], [6.369, 12.433, 24.923], [5.169, 14.912, 25.036], [4.039, 17.35, 25.082], [7.97, 14.862, 24.96], [6.779, 17.35, 25.013], [5.665, 19.856, 25.05], [4.542, 22.38, 25.029], [8.423, 19.848, 25.076], [7.329, 22.354, 25.025], [6.037, 24.788, 24.95], [4.81, 27.265, 24.989], [8.855, 24.822, 24.967], [7.623, 27.245, 24.952], [3.468, 10.827, 27.315], [6.251, 10.827, 27.315], [5.058, 13.294, 27.315], [3.866, 15.76, 27.315], [7.841, 13.294, 27.315], [6.648, 15.76, 27.315], [5.456, 18.227, 27.315], [4.263, 20.693, 27.315], [8.238, 18.227, 27.315], [7.046, 20.693, 27.315], [5.853, 23.16, 27.315], [4.661, 25.626, 27.315], [8.636, 23.16, 27.315], [7.443, 25.626, 27.315], [3.733, 14.116, 29.618], [6.516, 14.116, 29.618], [5.323, 16.582, 29.618], [4.131, 19.049, 29.618], [8.106, 16.582, 29.618], [6.913, 19.049, 29.618], [5.721, 21.515, 29.618], [4.528, 23.982, 29.618], [8.503, 21.515, 29.618], [7.311, 23.982, 29.618], [6.118, 26.448, 29.618], [4.926, 11.649, 29.618], [8.901, 26.448, 29.618], [7.708, 11.649, 29.618]]}, "structure_relaxed_by_DFT": {"cell_angstrom": [[5.565, 0.0, 0.0], [0.0, 17.266, 0.0], [0.0, 0.0, 35.119]], "elements": ["Ca", "Ca", "Ca", "Ca", "Ca", "Ca", "O", "O", "O", "O", "O", "O", "O", "O", "O", "O", "O", "O", "Zr", "Zr", "Zr", "Zr", "Zr", "Zr", "O", "O", "O", "O", "O", "O", "Ca", "Ca", "Ca", "Ca", "Ca", "Ca", "O", "O", "O", "O", "O", "O", "O", "O", "O", "O", "O", "O", "Zr", "Zr", "Zr", "Zr", "Zr", "Zr", "O", "O", "O", "O", "O", "O", "Ca", "Ca", "Ca", "Ca", "Ca", "Ca", "O", "O", "O", "O", "O", "O", "O", "O", "O", "O", "O", "O", "Zr", "Zr", "Zr", "Zr", "Zr", "Zr", "O", "O", "O", "O", "O", "O", "Ca", "Ca", "Ca", "Ca", "Ca", "Ca", "O", "O", "O", "O", "O", "O", "O", "O", "O", "O", "O", "O", "Zr", "Zr", "Zr", "Zr", "Zr", "Zr", "O", "O", "O", "O", "O", "O", "Al", "Al", "Al", "Al", "Al", "Al", "Al", "Al", "Al", "Al", "Al", "Al", "Al", "Al", "Al", "Al", "Al", "Al", "Al", "Al", "Al", "Al", "Al", "Al", "Al", "Al", "Al", "Al", "Al", "Al", "Al", "Al", "Al", "Al", "Al", "Al", "Al", "Al", "Al", "Al", "Al", "Al", "Al", "Al", "Al", "Al", "Al", "Al", "Al", "Al", "Al", "Al", "Al", "Al", "Al", "Al"], "positions_angstrom": [[2.804, 16.922, 19.757], [2.632, 5.33, 19.832], [2.763, 11.226, 19.652], [5.639, 14.056, 19.632], [5.515, 2.515, 19.908], [5.612, 8.376, 19.69], [3.37, 14.493, 19.887], [3.432, 3.194, 19.729], [3.357, 8.974, 19.916], [5.036, 11.732, 19.899], [5.09, 0.043, 19.915], [4.829, 6.156, 19.928], [1.67, 12.686, 18.279], [1.692, 1.146, 18.359], [1.643, 6.932, 18.407], [1.166, 15.557, 18.299], [1.026, 4.042, 18.417], [1.13, 9.82, 18.304], [2.811, 14.38, 17.848], [2.769, 2.884, 17.926], [2.791, 8.588, 17.908], [0.037, 17.274, 17.864], [-0.078, 5.736, 17.943], [-0.005, 11.488, 17.856], [3.89, 16.129, 17.461], [3.815, 4.673, 17.379], [3.839, 10.407, 17.465], [4.526, 13.272, 17.433], [4.466, 1.711, 17.438], [4.52, 7.563, 17.463], [2.835, 11.79, 15.841], [2.879, 0.318, 15.879], [2.806, 6.035, 15.821], [5.522, 14.688, 15.83], [5.473, 3.185, 15.88], [5.516, 8.909, 15.842], [2.207, 14.128, 15.864], [2.157, 2.638, 15.852], [2.21, 8.386, 15.894], [0.619, 17.014, 15.87], [0.552, 5.535, 15.913], [0.586, 11.252, 15.865], [4.48, 13.234, 14.325], [4.464, 1.716, 14.348], [4.474, 7.485, 14.324], [3.885, 16.108, 14.346], [3.871, 4.601, 14.318], [3.874, 10.357, 14.33], [0.004, 0.004, 13.869], [-0.01, 5.746, 13.881], [-0.003, 11.504, 13.862], [2.793, 14.386, 13.864], [2.77, 2.87, 13.88], [2.788, 8.626, 13.871], [1.088, 15.516, 13.435], [1.084, 4.021, 13.431], [1.087, 9.76, 13.433], [1.7, 12.638, 13.434], [1.688, 1.134, 13.406], [1.7, 6.883, 13.454], [2.706, 16.966, 11.866], [2.706, 5.455, 11.866], [2.706, 11.21, 11.866], [0.076, 14.088, 11.866], [0.076, 2.578, 11.866], [0.076, 8.333, 11.866], [3.387, 14.631, 11.866], [3.387, 3.12, 11.866], [3.387, 8.875, 11.866], [4.96, 11.753, 11.866], [4.96, 0.242, 11.866], [4.96, 5.998, 11.866], [1.654, 12.692, 10.366], [1.654, 1.182, 10.366], [1.654, 6.937, 10.366], [1.128, 15.57, 10.365], [1.128, 4.059, 10.365], [1.128, 9.814, 10.365], [2.785, 14.374, 9.888], [2.785, 2.863, 9.888], [2.785, 8.618, 9.888], [5.562, 17.251, 9.888], [5.562, 5.741, 9.888], [5.562, 11.496, 9.888], [3.899, 16.094, 9.385], [3.899, 4.584, 9.385], [3.899, 10.339, 9.385], [4.448, 13.217, 9.384], [4.448, 1.706, 9.384], [4.448, 7.461, 9.384], [2.939, 11.764, 7.749], [2.939, 0.254, 7.749], [2.939, 6.009, 7.749], [5.408, 14.642, 7.749], [5.408, 3.131, 7.749], [5.408, 8.887, 7.749], [2.148, 14.167, 7.872], [2.148, 2.656, 7.872], [2.148, 8.412, 7.872], [0.634, 17.045, 7.872], [0.634, 5.534, 7.872], [0.634, 11.289, 7.872], [4.364, 13.085, 6.319], [4.364, 1.574, 6.319], [4.364, 7.33, 6.319], [3.983, 15.962, 6.319], [3.983, 4.452, 6.319], [3.983, 10.207, 6.319], [0.129, 0.012, 5.963], [0.129, 5.768, 5.963], [0.129, 11.523, 5.963], [2.654, 14.4, 5.963], [2.654, 2.89, 5.963], [2.654, 8.645, 5.963], [1.073, 15.51, 5.5], [1.073, 3.999, 5.5], [1.073, 9.754, 5.5], [1.71, 12.632, 5.5], [1.71, 1.121, 5.5], [1.71, 6.876, 5.5], [3.349, 14.158, 21.713], [6.25, 14.173, 22.61], [5.469, 16.847, 21.677], [4.289, 18.957, 22.855], [8.279, 16.546, 22.782], [7.085, 18.97, 22.657], [6.015, 21.456, 22.722], [4.771, 23.635, 21.801], [8.784, 21.441, 22.75], [7.466, 23.951, 22.623], [6.157, 26.462, 22.62], [5.071, 11.671, 21.769], [8.898, 26.187, 21.784], [7.837, 11.614, 22.634], [3.637, 12.499, 24.871], [6.363, 12.453, 24.859], [5.152, 14.941, 24.935], [4.042, 17.377, 25.025], [7.961, 14.872, 24.89], [6.771, 17.352, 24.916], [5.685, 19.887, 24.982], [4.528, 22.431, 24.936], [8.435, 19.864, 25.003], [7.312, 22.376, 24.953], [6.035, 24.823, 24.882], [4.794, 27.314, 24.858], [8.858, 24.872, 24.852], [7.614, 27.278, 24.904], [3.467, 10.848, 27.238], [6.249, 10.848, 27.238], [5.057, 13.315, 27.238], [3.864, 15.782, 27.238], [7.839, 13.315, 27.238], [6.647, 15.782, 27.238], [5.454, 18.248, 27.238], [4.262, 20.715, 27.238], [8.237, 18.248, 27.238], [7.044, 20.715, 27.238], [5.852, 23.181, 27.238], [4.659, 25.648, 27.238], [8.634, 23.181, 27.238], [7.442, 25.648, 27.238], [3.732, 14.137, 29.542], [6.514, 14.137, 29.542], [5.322, 16.604, 29.542], [4.129, 19.07, 29.542], [8.104, 16.604, 29.542], [6.912, 19.07, 29.542], [5.719, 21.537, 29.542], [4.527, 24.003, 29.542], [8.502, 21.537, 29.542], [7.309, 24.003, 29.542], [6.117, 26.47, 29.542], [4.924, 11.671, 29.542], [8.899, 26.47, 29.542], [7.707, 11.671, 29.542]]}, "notes_on_the_results": {"warnings": ["By PET-MAD's energies of known phases, these two would react, by 0.19 eV an atom. This is their contact before any new phase has grown."]}, "run_times": ["search of a film's placings with PET-MAD (176 atoms): 141 s on 16 vCPUs (Intel Xeon).", "r²SCAN+rVV10 relaxation of a slab, 5 runs (56 to 176 atoms): 54 to 1,121 s each on 16 vCPUs (AMD EPYC, Intel Xeon).", "r²SCAN+rVV10 levels of a slab (176 atoms): 239 s on 16 vCPUs (Intel Xeon)."]}